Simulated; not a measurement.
{"formula": "RbK2AlAs2", "space_group": "Ibam", "property": "relaxed structure and formation energy", "method": {"name": "r²SCAN+rVV10", "program": "dft"}, "notes": ["A learned potential took the relaxation's first steps, and DFT finished it. No distortion of lower symmetry was looked for, except any that an order of spins or orbitals brings, so the crystal may be unstable against one.", "The hull is built from a list of measured and predicted phases of these elements, in the same method. Most of those were relaxed by a learned potential and then loosely by DFT, which in a few left the potential's cell as it was.", "The formation energy is relative to bcc Rb, bcc K, fcc Al and grey As.", "Our list of phases has no other structure of this formula, so none was compared."], "caution": "Some of these results are doubtful; see the notes after them.", "structure": {"cell": {"a": 8.254, "b": 14.013, "c": 6.637}, "sites": [["Rb", "4a", 0, 0, 0.25], ["K", "8j", 0.1899, 0.3173, 0], ["Al", "4b", 0.5, 0, 0.25], ["As", "8j", 0.1717, 0.5922, 0]], "relaxed_in": "r²SCAN+rVV10", "before_relaxation": {"source": "a calculated one from the Alexandria database", "space_group": "Ibam", "cell": {"a": 8.397, "b": 14.174, "c": 6.785}, "sites": [["Rb", "4a", 0, 0, 0.25], ["K", "8j", 0.1811, 0.315, 0], ["Al", "4b", 0.5, 0, 0.25], ["As", "8j", 0.1721, 0.5902, 0]]}}, "values": {"formation_energy_eV_per_atom": -0.644, "energy_above_hull_meV_per_atom": 23, "cohesive_energy_eV_per_atom": 2.73, "band_gap_eV": 0.76, "gap_is_direct": true, "least_direct_gap_eV": 0.76, "density_g_per_cm3": 2.95, "volume_Å3_per_atom": 31.98, "magnetic_order": "none", "dimensions_of_bonding": 3, "is_polar": false, "nearest_neighbours_Å": {"Al–As": 2.54, "K–As": 3.24, "Rb–Rb": 3.32}, "neighbours": {"Rb": "2 Rb at 3.32 Å, 4 As at 3.43 Å and 4 K at 3.98 Å", "K": "5 As at 3.24 to 3.86 Å, 2 Al at 3.43 Å, 2 K at 3.94 Å and 2 Rb at 3.98 Å", "Al": "4 As at 2.54 Å [AlAs₄ tetrahedron, angles 98 to 119°]", "As": "2 Al at 2.54 Å (82° apart), 4 K (1 at 3.24, 1 at 3.35 and 2 at 3.56 Å) and 2 Rb at 3.43 Å"}, "shortest_distances_of_other_pairs_Å": {"Al–Al": 3.32}, "lowest_mixture_of_other_formulas": [{"formula": "Rb2KAlAs2", "space_group": "Ibam", "share_of_atoms": 0.5, "formation_energy_eV_per_atom": -0.666, "structure_is_from": "Alexandria"}, {"formula": "K3AlAs2", "space_group": "Ibam", "share_of_atoms": 0.5, "formation_energy_eV_per_atom": -0.669, "structure_is_by_analogy": true}], "energy_above_that_mixture_meV_per_atom": 23}, "notes_on_the_results": {"notes": ["Through its 4 As, Al shares edges with 2 Al. That count leaves out Rb and K.", "The K₃AlAs₂ in the mixture lies 3 meV per atom below a measured form, which is in space group P-1 (COD 8104374).", "No moments survive from a start with parallel spins.", "The band gap is direct, at Γ.", "At its size, the gap in r²SCAN+rVV10 is typically 20 to 40% too narrow, by our tests, and can be under half the real one."], "on_the_method": {"known_error": "On compounds with a large volume per atom in our tests, it missed measured formation enthalpies by 0.06 eV per atom and volumes by 1.7% on average. Its competing phases and elements may have used any of our builds. Put on one zero, their energies agreed within 0.13 meV per atom in nine of ten, but about one magnetic run in fifty ended in another state."}}, "run_times": {"relaxation_and_ground_state": ["The learned potential PET-MAD, first guess at the structure, which DFT may not use (12 atoms): 16 s on 4 vCPUs (AMD EPYC).", "r²SCAN+rVV10 single point, 2 runs (12 atoms): 11 s (120 k-points) and 15 s (32 k-points, spin-polarised) on 4 vCPUs (Intel Xeon).", "r²SCAN+rVV10 relaxation (12 atoms, 48 k-points, 6 steps): 13 s on 16 vCPUs (Intel Xeon).", "r²SCAN+rVV10 single point with band energies (12 atoms, 72 k-points, bands at 76 k-points): 32 s on 16 vCPUs (Intel Xeon).", "r²SCAN+rVV10 single point with band energies (12 atoms, 72 k-points, bands at 4 k-points): 12 s on 4 vCPUs (Intel Xeon).", "Together these used 16 vCPU-minutes."]}}